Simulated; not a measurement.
{"formula": "TiMnB", "space_group": "P-62m", "property": "electric field gradients and quadrupole couplings", "method": {"name": "r²SCAN", "program": "dft", "known_error": "In our tests on 74 crystals, none a known magnet or with a U, 83 quadrupole couplings lay typically 10% from the measured ones, but small ones can be far off, and in four salts with nearly degenerate d orbitals Fe's Mössbauer splittings were mostly 1.6 to 3 times too large."}, "notes": ["The gradients are for atoms at rest. Vzz is the tensor's principal value of largest size. A coupling is the size of eQVzz/h, for the isotope's tabulated quadrupole moment Q (Stone, IAEA, INDC(NDS)-0833, 2021). A site's number counts its element's sites in the structure's order.", "The gradients are those of the magnetic state, whose order, uneven filling of the orbitals or slight distortion can give a site a gradient or an asymmetry that the structure's symmetry forbids. Where it makes a site's atoms differ, the largest is given. An NQR line leaves out the hyperfine field of that order, which would split it.", "The remaining notes are on the crystal's structure and ground state.", "r²SCAN can give a metal moments that are too large, or that the real one lacks, and can choose the wrong order."], "caution": "Some of these results are doubtful; see the notes after them.", "structure": {"cell": {"a": 5.968, "c": 3.161}, "sites": [["Ti", "3f", 0.4108, 0, 0], ["Mn", "3g", 0.7551, 0, 0.5], ["B", "1a", 0, 0, 0], ["B", "2d", "1/3", "2/3", 0.5]], "relaxed_in": "r²SCAN", "starting_structure": "a calculated one from the Open Quantum Materials Database"}, "values": {"sites": {"Ti": {"Vzz_1e21_V_per_m2": -0.28, "asymmetry": 0.01, "isotope": "49Ti", "quadrupole_coupling_size_MHz": 1.66, "highest_NQR_line_MHz": 0.357}, "Mn": {"Vzz_1e21_V_per_m2": 2.84, "asymmetry": 0.62, "isotope": "55Mn", "quadrupole_coupling_size_MHz": 22.6, "highest_NQR_line_MHz": 6.37}, "B1": {"Vzz_1e21_V_per_m2": -0.26, "asymmetry": 0.0, "Vzz_axis": "along c", "isotope": "11B", "quadrupole_coupling_size_MHz": 0.255, "highest_NQR_line_MHz": 0.128}, "B2": {"Vzz_1e21_V_per_m2": 0.34, "asymmetry": 0.0, "Vzz_axis": "along c", "isotope": "11B", "quadrupole_coupling_size_MHz": 0.338, "highest_NQR_line_MHz": 0.169}}}, "ground_state": {"method": "r²SCAN", "program": "dft", "energy_above_hull_meV_per_atom": 45, "magnetic_order": "ferromagnetic"}, "notes_on_the_results": {"notes": ["By Löwdin's projections, B1's p orbital along the axis of Vzz holds 0.97 electrons, and the two across it 0.99 each on average; B2's p orbital along the axis of Vzz holds 0.92 electrons, and the two across it 1.01 each on average. These counts move charge from anions to cations, so they compare only between sites with like neighbours, and to about 0.03 electron. In our tests an imbalance of under 0.2 electron followed the gradient poorly.", "At Ti and Mn, a coarser mesh of k-points may change the gradient by up to a quarter, or by 0.04 × 10²¹ V/m² where it is small."]}, "run_times": {"this_property": ["r²SCAN single point with electric field gradients, 2 runs (9 atoms, spin-polarised): 47 s (2,420 k-points) and 82 s (5,096 k-points) on 16 vCPUs (AMD EPYC).", "r²SCAN single point (9 atoms, 1,296 k-points, spin-polarised): 1.9 min on 4 vCPUs (AMD EPYC).", "Together these used 42 vCPU-minutes."]}}